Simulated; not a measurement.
{"formula": "Cu2InTe3", "space_group": "Imm2", "property": "Bader charges", "method": {"name": "r²SCAN+rVV10, with Bader's analysis of the density", "program": "our DFT code", "known_error": "In our tests on over 100 crystals, our DFT code's and VASP's mean charges of an element differed by 0.01 e in the median, and by about 0.3 e at most, in perchlorates, where our DFT code's match a calculation with all the electrons."}, "notes": ["Sites are numbered by element in the order of the structure's list, and are given only where an element's atoms differ by 0.05 e or more.", "A Bader charge is not an oxidation state: in a salt it's usually smaller, and in an alloy it also counts how the atoms share the space.", "Our own script averages the atoms' charges, and gives any maximum of the density on a bond between two like atoms of a non-metal or metalloid to those atoms.", "Electrons between the atoms, as in an electride, count as an atom's unless the density has a maximum there.", "The values leave out spin–orbit coupling."], "structure": {"cell": {"a": 4.29, "b": 12.881, "c": 6.042}, "sites": [["Cu", "4d", 0, 0.3297, 0], ["In", "2a", 0, 0, 0.0206], ["Te", "2b", 0, 0.5, 0.2182], ["Te", "4d", 0, 0.1808, 0.2759]], "relaxed_in": "r²SCAN+rVV10", "starting_structure": "a calculated one from the Alexandria database"}, "values": {"mean_charges_e": {"Cu": 0.22, "In": 0.77, "Te": -0.4}, "charges_of_unlike_sites_e": {"Te1": -0.45, "Te2": -0.37}, "mean_basin_volumes_Å3": {"Cu": 16.6, "In": 24.2, "Te": 36.5}}, "ground_state": {"method": "r²SCAN+rVV10", "program": "our DFT code", "energy_above_hull_meV_per_atom": 2, "magnetic_order": "none"}, "run_times": {"this_property": ["Our DFT code, r²SCAN+rVV10 single point with Bader charges (6 atoms, 540 k-points): 40 s on 4 vCPUs (AMD EPYC)."]}}